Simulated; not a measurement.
{"formula": "MnSb4SeS6", "space_group": "C2/m", "property": "effective masses", "method": {"name": "r²SCAN+rVV10 without spin–orbit coupling or phonons, as the bare bands' conductivity masses, averaged over each edge's carriers at 300 K", "program": "The DFT code and BoltzTraP2 26.3.1", "known_error": "We have no test on magnets, whose masses depend strongly on the functional."}, "notes": ["The layers lie in the ab plane.", "A carrier's mass is the harmonic mean over directions.", "The distance to the next band is the least at one k-point, among the states within 0.1 eV of the edge.", "Spin–orbit coupling on its heavy atoms can change the masses markedly.", "The moments are held in their order, which a real crystal may have lost at 300 K. Another order, even of nearly the same energy, can halve or double a heavy mass.", "The remaining notes are on the crystal's structure and ground state.", "A non-collinear magnetic order, of which none was calculated, may be lower.", "Without a U, the gap in r²SCAN+rVV10 of a compound with moments on an open d shell can be several times too narrow.", "With spin–orbit coupling a gap in r²SCAN+rVV10 is usually too narrow, so it needn't be nearer the real one than the gap without.", "r²SCAN+rVV10 can choose the wrong magnetic order, or give one to a crystal that really has none."], "structure": {"cell": {"a": 12.874, "b": 3.909, "c": 11.935, "beta": 105.19}, "sites": [["Mn", "2a", 0, 0, 0], ["Sb", "4i", 0.1269, 0, 0.4301], ["Sb", "4i", 0.3271, 0, 0.1532], ["Se", "2d", 0, 0.5, 0.5], ["S", "4i", 0.0327, 0, 0.8068], ["S", "4i", 0.2529, 0, 0.6331], ["S", "4i", 0.3502, 0, 0.9528]], "relaxed_in": "r²SCAN+rVV10", "starting_structure": "a calculated one, made by putting other elements into a structure from the Materials Project or the Crystallography Open Database and relaxing it with the learned potential PET-OMat"}, "values": {"electron_mass_mₑ": 0.22, "electron_masses_by_direction_mₑ": {"along b": 0.14, "at 3° from a": 0.2, "at 3° from the normal to the ab plane": 0.78}, "electron_mass_within_layers_mₑ": 0.17, "electron_density_of_states_mass_mₑ": 0.25, "effective_density_of_conduction_states_at_300_K_per_cm3": 3.1e+18, "distance_to_the_next_conduction_band_of_its_spin_eV": 0.24, "hole_mass_mₑ": 0.77, "hole_masses_by_direction_mₑ": {"along b": 0.66, "at 14° from [10−1]": 0.67, "at 19° from [101]": 1.1}, "hole_mass_within_layers_mₑ": 0.68, "hole_density_of_states_mass_mₑ": 2.1, "effective_density_of_valence_states_at_300_K_per_cm3": 7.7e+19, "distance_to_the_next_valence_band_of_its_spin_eV": 0.01}, "ground_state": {"method": "r²SCAN+rVV10", "program": "dft", "energy_above_hull_meV_per_atom": 27, "magnetic_order": "antiferromagnetic"}, "notes_on_the_results": {"notes": ["The magnetic cell is twice as large as the crystal's primitive cell. That folds the bands, so the next band can be the same one, brought from another wavevector."]}, "run_times": {"this_property": ["r²SCAN+rVV10 single point with band energies, 6 runs (24 atoms, 96 k-points, spin-polarised): from 41 s (bands at 43 k-points) to 3.0 min (bands at 283 k-points) on 16 vCPUs (AMD EPYC), summing to 12 min.", "BoltzTraP2, band interpolation and Boltzmann transport (24 atoms, 14 bands, 676 irreducible k-points): 30 s on 4 vCPUs (Intel Xeon).", "Together these used 3.2 vCPU-hours."]}}